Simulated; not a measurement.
{"formula": "HfAl7", "space_group": "Fm-3m", "property": "orbital make-up of the electronic states", "method": {"name": "r²SCAN, with Löwdin's projections of the states", "program": "our DFT code", "known_error": "In our tests on 61 crystals, our DFT code and VASP agreed within 0.05 eV on a centre and 1 point on a share nine times in ten, but another choice of orbitals often changes a share by 10 to 60% of itself, and typically moves a centre by 0.1 eV, or by 0.3 for an early metal's d and 0.7 for a metal's p."}, "notes": ["Our DFT code projects the states on free atoms' orbitals, made orthogonal by Löwdin's method, and our own script averages over energy, so counts and shares are approximate.", "A shell's centre is the mean energy of the middle 80% of its filled states, over all its element's atoms, and its marks are the means around their 10% and 90% points. Its count includes its share of the bonds, so a formally empty shell has one too.", "Energies are from the Fermi level, and states are counted down to −17 eV. A shell may have gaps between its marks, so its centre is a mean and needn't be a level. Weight in a distant band can pull a mark far out, and the centre too.", "Densities of states are of both spins, and are converged to about 5%, except beside narrow peaks and in dips. Those at the Fermi level are averaged over about 0.1 eV, so beside a steep edge they take in its tail.", "The rest of the states lies in shells that aren't named, such as most elements' outer s, or in no orbital, as between the atoms. Most metals' empty p shells aren't projected on, so their neighbours' counts and shares take in part of that weight.", "These states are calculated without spin–orbit coupling, which would split Hf 5d."], "values": {"filled_shells": {"Hf 5d": {"electrons_per_atom": 3.5, "centre_eV": -2.71, "lower_mark_eV": -6.1, "upper_mark_eV": -0.5}, "Al 3p": {"electrons_per_atom": 2.1, "centre_eV": -4.26, "lower_mark_eV": -8.6, "upper_mark_eV": -0.8}}, "states_at_the_fermi_level_per_eV_per_atom": 0.5, "mean_states_per_eV_per_atom_in_ranges_from_the_fermi_level": {"−1.5 to 0 eV": 0.35, "−0.3 to 0 eV": 0.6, "0 to 0.3 eV": 0.42, "0 to 1.5 eV": 0.5}, "shares_at_the_fermi_level_percent": {"Al 3p": 51, "Hf 5d": 23, "the rest": 26}, "states_at_the_fermi_level_per_eV_per_atom_of_its_element": {"Hf 5d": 0.92, "Al 3p": 0.3}}, "structure": {"cell": {"a": 8.099}, "sites": [["Hf", "4a", 0, 0, 0], ["Al", "4b", 0.5, 0.5, 0.5], ["Al", "24d", 0, 0.25, 0.25]], "relaxed_in": "r²SCAN", "starting_structure": "a calculated one from the Alexandria database"}, "ground_state": {"method": "r²SCAN", "program": "our DFT code", "energy_above_hull_meV_per_atom": 72, "magnetic_order": "none"}, "notes_on_the_results": {"notes": ["Within 1.5 eV of the Fermi level the density of states, per eV and atom and averaged over about 0.1 eV, is highest (0.70) at +0.85 eV. Within 1.5 eV of the Fermi level it is lowest (0.24) at −0.55 eV."]}, "run_times": {"this_property": ["Our DFT code, r²SCAN single point with density of states (8 atoms, 8×8×8 k-mesh, 14×14×14 k-mesh for the density of states): 13 s on 4 vCPUs (AMD EPYC)."]}}